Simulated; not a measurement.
{"material": "amorphous SiO₂/largely crystalline HfO₂ with an oxide layer of Li, at 10.9×10¹⁴ cations/cm²", "family": "thinner and thicker dipole layers between amorphous silica and largely crystalline hafnia", "design": {"dopant": "Li", "codopant": null, "share": 50, "cations": 12}, "added_cations_1e14_per_cm2": {"Li": 10.88}, "method": "Learned potentials made this structure. NEP89 quenched the two films, and PET-MAD relaxed them, and then, with every mass set to 25 u, melted the middle of the stack at 5000 K, held it at 3200 K for 4.5 ps, cooled it to 1400 K in 9 ps and then to 100 K, and relaxed it. r²SCAN at 500 eV (PAW, Γ point, dipole correction) then relaxed it for up to 12 steps, towards 0.12 eV/Å. Atoms tagged 0 stayed where the potentials put them, and those tagged 2 moved as one body. The undoped stacks' and crystalline oxides' values were calculated beforehand in the DFT code, with the same PAW files. A threshold shift is the vacuum step of a blank, which is the same stack with a layer of HfO₂, less this stack's. The blank's layer has as many cations as this one. What HSE06 adds to the blank is taken from a blank with eight. No cell was tested for whether bonds still join the silica to the hafnia.", "check_against_measurements": "At this dose the method failed its check. With La, Al and Y, mean shifts from the blank were 0.37 V off, where predicting no shift gives 0.29, though the three came out in the measured order. From the stack with no layer, which wasn't the check's zero, they were 0.20 V off. The measured values were interpolated or scaled from other doses, and the other elements and quantities are unchecked at this one. No measured shift was compared for Li.", "limits": "There is no silicon channel, gate metal or fixed charge, and the layer was put at the interface by hand. The potentials have no explicit long-range electrostatics. PET-MAD's energies favour large dipoles more than r²SCAN's do, so it probably exaggerates differences between layers. The slab's free faces can set its gap. The melt's height is fixed by an assumed volume for each oxide, which the added thickness mostly repeats.", "note": "This is one small glass. Its step scatters from glass to glass by 0.6 to 1.2 V, depending on the layer, so only the mean of many is a prediction. A state's shares are as the DFT code divides it among the atoms, and another division would give other shares.", "zero_of_the_shifts": "The blank only adds HfO₂ to HfO₂, which should shift nothing, yet its vacuum step lies 0.41 ± 0.05 V from that of the stack with no layer, for an unknown cause. So the zero of these shifts is unsure by about that much, and those from the blank were mostly more negative than the measured ones.", "threshold_shift_of_all_cells_V": {"mean": -1.073, "standard_error": 0.085, "cells": 125, "mean_from_the_stack_with_no_layer": -0.671}, "r2SCAN": {"vacuum_step_hafnia_less_silica_eV": 0.922, "slab_gap_eV": 3.577, "highest_filled_state_shares": {"Si": 0.0, "O": 0.95, "Hf": 0.04, "Li": 0.0}, "lowest_empty_state_shares": {"Si": 0.25, "O": 0.68, "Hf": 0.0, "Li": 0.07}, "threshold_shift_V": -2.438, "largest_force_left_eV_per_angstrom": 0.092, "dopants": {"Li": {"effective_coordination_number": 2.88, "oxygen_bond_angstrom": 1.959, "share_of_its_oxygens_on_Si": 0.67, "share_of_its_oxygens_on_Hf": 0.44}}, "Si_O_Si_bridges": 40, "oxygens_on_one_Si": 16, "O_O_bonds": 0}, "structure_from_the_learned_potentials": {"cell_angstrom": [10.5, 10.5, 28.0], "elements": "Si Si O O O Si O Si Si O O Si O O Si O O O O O O Si O O Si Si Si Si O O O Si O O O O Si O Si O O O O O Si O O O Si O O Si O Si O O Si O O O Si O Si O O O O O Si O Si O Hf O Hf O O O O O O O O O Hf Hf Hf Hf O O O O O O O Hf Hf Hf O O O O O Hf Hf O O O O Hf O Hf O O O Hf O Hf Hf O Hf O O Hf O O O O Hf Hf Hf O Hf O O O O O Hf O Hf O O O Li O Li Li Li O O Li O O Li Li Li Li O Li Li Li", "tags": "110100111011100001001011010000100110001000000011011111000101111100111011111111111121212121222112112221222221222212122122121212212121112121111222111111111111111111", "positions_angstrom": [[0.718, 5.585, 15.144], [5.708, 7.496, 9.55], [6.332, 1.3, 5.238], [1.15, 3.31, 11.681], [5.314, 8.679, 8.446], [4.929, 1.329, 6.092], [2.947, 2.384, 10.027], [5.502, 3.508, 12.323], [0.147, 9.216, 11.601], [9.841, 3.925, 6.966], [4.235, 4.466, 12.55], [8.418, 6.967, 15.156], [8.63, 2.495, 11.316], [1.359, 10.039, 5.485], [8.41, 9.022, 7.432], [3.289, 8.158, 5.665], [5.456, 6.79, 6.462], [9.18, 8.419, 11.37], [3.045, 9.826, 7.678], [9.927, 9.384, 7.004], [4.407, 6.614, 10.074], [8.284, 3.799, 7.427], [7.604, 0.042, 11.12], [2.897, 0.594, 12.134], [10.483, 0.13, 6.13], [2.064, 8.08, 13.815], [7.74, 1.018, 6.013], [6.879, 6.454, 7.156], [4.402, 2.863, 6.172], [0.426, 1.409, 7.0], [1.229, 8.948, 10.482], [3.821, 6.833, 6.444], [3.861, 0.31, 5.402], [6.027, 0.628, 14.556], [7.652, 7.476, 13.811], [8.003, 7.577, 6.828], [0.567, 2.962, 7.392], [3.082, 6.84, 7.923], [8.687, 0.994, 11.916], [7.867, 2.301, 6.999], [8.279, 9.181, 9.024], [9.19, 0.723, 5.259], [6.716, 6.516, 8.775], [3.444, 5.372, 5.818], [4.472, 10.071, 8.451], [1.948, 3.514, 6.817], [9.017, 8.466, 15.557], [4.207, 0.049, 9.971], [2.856, 9.693, 6.048], [3.252, 7.958, 12.772], [1.068, 5.388, 16.704], [3.367, 5.722, 9.124], [6.551, 8.147, 10.772], [0.329, 2.678, 15.184], [8.104, 3.951, 9.019], [0.556, 2.949, 9.01], [3.469, 4.04, 6.768], [10.184, 0.318, 11.638], [7.447, 10.14, 6.794], [2.216, 9.02, 15.133], [1.657, 3.404, 10.18], [0.71, 8.806, 13.088], [8.013, 3.938, 10.673], [1.68, 6.56, 14.301], [3.98, 4.497, 8.273], [5.157, 0.792, 7.626], [8.867, 5.071, 11.377], [6.436, 4.034, 11.071], [3.736, 1.318, 10.99], [7.414, 4.981, 6.731], [7.903, 9.064, 10.58], [8.384, 0.792, 13.476], [7.595, 6.647, 18.556], [0.87, 1.471, 14.334], [7.575, 1.771, 18.51], [3.991, 5.144, 16.983], [9.131, 0.377, 18.664], [7.536, 6.225, 16.305], [3.681, 10.224, 17.803], [7.522, 8.523, 17.743], [5.97, 5.524, 18.593], [9.344, 2.811, 19.057], [2.32, 9.606, 22.753], [5.939, 8.649, 15.62], [2.318, 2.922, 21.228], [2.491, 3.941, 17.423], [5.818, 8.17, 21.233], [9.402, 9.253, 17.475], [4.068, 6.767, 20.747], [5.827, 2.752, 19.159], [9.32, 9.602, 22.758], [7.568, 9.289, 20.94], [2.318, 1.545, 22.7], [9.487, 7.976, 19.142], [2.278, 5.249, 18.952], [4.07, 0.256, 22.325], [2.265, 8.89, 17.204], [7.361, 9.602, 14.696], [2.319, 6.796, 22.703], [0.569, 9.289, 20.937], [0.572, 6.768, 20.746], [9.675, 5.952, 14.824], [0.568, 4.039, 20.935], [5.819, 2.922, 21.228], [7.57, 0.255, 22.326], [2.316, 4.354, 22.754], [7.567, 6.769, 20.747], [2.288, 7.883, 19.044], [4.068, 1.518, 20.744], [7.569, 5.505, 22.326], [0.571, 1.517, 20.742], [9.319, 2.921, 21.227], [9.253, 5.528, 18.345], [5.82, 4.35, 22.757], [5.58, 7.958, 19.148], [4.068, 5.506, 22.328], [7.57, 1.517, 20.743], [5.551, 9.135, 17.517], [0.57, 5.505, 22.325], [9.319, 6.792, 22.7], [0.366, 1.551, 18.584], [4.069, 4.04, 20.939], [4.016, 7.727, 17.069], [9.319, 8.171, 21.232], [0.482, 7.856, 17.125], [4.072, 9.292, 20.936], [9.319, 1.541, 22.696], [9.254, 3.015, 15.098], [2.32, 8.172, 21.23], [4.265, 1.484, 18.598], [0.57, 0.256, 22.324], [6.065, 0.422, 18.285], [4.106, 6.397, 18.626], [8.155, 0.295, 16.131], [5.818, 9.6, 22.762], [0.822, 10.389, 17.477], [9.32, 4.352, 22.755], [2.274, 2.453, 19.03], [7.39, 2.098, 14.987], [7.208, 2.894, 16.852], [0.514, 6.472, 18.612], [5.82, 1.54, 22.695], [7.57, 4.04, 20.938], [5.816, 6.791, 22.702], [2.43, 4.043, 12.998], [0.8, 2.656, 16.792], [4.072, 6.337, 12.259], [0.748, 10.211, 14.67], [8.43, 6.639, 12.262], [2.153, 5.02, 9.916], [3.959, 2.58, 17.045], [4.414, 0.735, 13.599], [6.432, 3.262, 13.64], [4.988, 2.0, 11.777], [1.589, 8.826, 8.761], [5.406, 6.702, 15.854], [2.888, 9.281, 11.494], [8.595, 4.409, 16.775], [1.057, 4.08, 14.531], [1.229, 1.458, 12.51], [10.034, 3.981, 12.329], [5.582, 3.963, 17.474]]}, "structure_after_r2SCAN": {"cell_angstrom": [10.5, 10.5, 28.0], "elements": "Si Si O O O Si O Si Si O O Si O O Si O O O O O O Si O O Si Si Si Si O O O Si O O O O Si O Si O O O O O Si O O O Si O O Si O Si O O Si O O O Si O Si O O O O O Si O Si O Hf O Hf O O O O O O O O O Hf Hf Hf Hf O O O O O O O Hf Hf Hf O O O O O Hf Hf O O O O Hf O Hf O O O Hf O Hf Hf O Hf O O Hf O O O O Hf Hf Hf O Hf O O O O O Hf O Hf O O O Li O Li Li Li O O Li O O Li Li Li Li O Li Li Li", "tags": "110100111011100001001011010000100110001000000011011111000101111100111011111111111121212121222112112221222221222212122122121212212121112121111222111111111111111111", "positions_angstrom": [[0.404, 5.83, 14.894], [5.69, 7.486, 9.544], [6.332, 1.3, 5.238], [1.106, 3.36, 11.642], [5.314, 8.679, 8.446], [4.929, 1.329, 6.092], [2.89, 2.396, 9.946], [5.375, 3.678, 12.133], [0.026, 9.347, 11.502], [9.841, 3.925, 6.966], [4.06, 4.584, 12.324], [8.189, 7.21, 14.896], [8.463, 2.581, 11.284], [1.359, 10.039, 5.485], [8.41, 9.022, 7.432], [3.289, 8.158, 5.665], [5.456, 6.79, 6.462], [9.097, 8.491, 11.355], [3.045, 9.826, 7.678], [9.927, 9.384, 7.004], [4.382, 6.625, 10.06], [8.284, 3.799, 7.427], [7.478, 0.1, 11.007], [2.89, 0.714, 12.104], [10.483, 0.13, 6.13], [1.909, 8.291, 13.728], [7.74, 1.018, 6.013], [6.879, 6.454, 7.156], [4.402, 2.863, 6.172], [0.426, 1.409, 7.0], [1.126, 9.086, 10.398], [3.821, 6.833, 6.444], [3.861, 0.31, 5.402], [5.723, 0.83, 14.235], [7.292, 7.67, 13.614], [8.003, 7.577, 6.828], [0.567, 2.962, 7.392], [3.082, 6.84, 7.923], [8.526, 1.072, 11.832], [7.867, 2.301, 6.999], [8.279, 9.181, 9.024], [9.19, 0.723, 5.259], [6.716, 6.516, 8.775], [3.444, 5.372, 5.818], [4.472, 10.071, 8.451], [1.948, 3.514, 6.817], [8.713, 8.743, 15.262], [4.164, 0.058, 9.957], [2.856, 9.693, 6.048], [3.14, 8.122, 12.734], [0.497, 5.593, 16.48], [3.353, 5.72, 9.119], [6.495, 8.167, 10.758], [0.027, 2.891, 14.945], [8.104, 3.951, 9.019], [0.556, 2.949, 9.01], [3.469, 4.04, 6.768], [10.036, 0.431, 11.529], [7.447, 10.14, 6.794], [2.027, 9.329, 14.969], [1.638, 3.435, 10.156], [0.576, 8.966, 12.98], [7.955, 4.053, 10.654], [1.548, 6.785, 14.268], [3.98, 4.497, 8.273], [5.157, 0.792, 7.626], [8.878, 5.149, 11.325], [6.378, 4.297, 10.972], [3.738, 1.393, 10.932], [7.414, 4.981, 6.731], [7.819, 9.105, 10.562], [8.177, 0.844, 13.37], [7.19, 6.894, 18.295], [0.642, 1.672, 14.161], [7.121, 1.997, 18.288], [3.473, 5.465, 16.647], [8.692, 0.618, 18.44], [7.545, 6.406, 16.128], [3.239, 10.504, 17.602], [7.067, 8.738, 17.406], [5.533, 5.802, 18.229], [8.9, 3.06, 18.78], [1.86, 9.879, 22.501], [5.391, 8.9, 15.328], [1.858, 3.195, 20.975], [2.035, 4.216, 17.183], [5.357, 8.444, 20.981], [8.956, 9.518, 17.218], [3.608, 7.04, 20.495], [5.386, 3.021, 18.894], [8.859, 9.875, 22.506], [7.107, 9.562, 20.688], [1.857, 1.819, 22.448], [9.019, 8.25, 18.875], [1.855, 5.529, 18.698], [3.61, 0.53, 22.073], [1.812, 9.19, 17.049], [6.946, 9.749, 14.478], [1.858, 7.069, 22.45], [0.108, 9.562, 20.685], [0.111, 7.041, 20.494], [9.468, 6.315, 14.3], [0.108, 4.312, 20.682], [5.358, 3.196, 20.975], [7.109, 0.528, 22.074], [1.856, 4.627, 22.502], [7.106, 7.042, 20.495], [1.824, 8.176, 18.834], [3.607, 1.791, 20.491], [7.108, 5.779, 22.074], [0.11, 1.79, 20.49], [8.858, 3.195, 20.975], [8.843, 5.745, 18.33], [5.359, 4.624, 22.504], [5.145, 8.22, 18.897], [3.608, 5.779, 22.076], [7.109, 1.791, 20.491], [5.107, 9.382, 17.261], [0.109, 5.778, 22.073], [8.858, 7.066, 22.448], [-0.089, 1.81, 18.356], [3.608, 4.313, 20.687], [3.533, 8.009, 16.877], [8.858, 8.445, 20.979], [0.068, 8.108, 16.882], [3.611, 9.565, 20.684], [8.858, 1.815, 22.444], [8.965, 3.194, 14.742], [1.859, 8.445, 20.978], [3.82, 1.771, 18.357], [0.109, 0.53, 22.071], [5.609, 0.682, 17.996], [3.681, 6.654, 18.385], [7.712, 0.468, 15.949], [5.358, 9.873, 22.509], [0.358, 10.671, 17.194], [8.859, 4.625, 22.502], [1.829, 2.735, 18.785], [7.116, 2.253, 14.787], [6.883, 3.112, 16.606], [0.061, 6.736, 18.396], [5.359, 1.813, 22.442], [7.109, 4.313, 20.685], [5.355, 7.064, 22.45], [2.335, 4.101, 12.946], [0.386, 2.905, 16.56], [3.958, 6.472, 12.195], [0.403, 10.41, 14.539], [8.451, 6.681, 12.294], [2.1, 5.047, 9.855], [3.517, 2.873, 16.798], [3.935, 0.427, 13.832], [6.238, 3.486, 13.484], [5.017, 2.183, 11.487], [1.446, 8.926, 8.692], [4.33, 7.042, 15.493], [2.816, 9.414, 11.393], [8.309, 4.6, 16.746], [0.774, 4.31, 14.311], [1.159, 1.556, 12.395], [10.0, 4.074, 12.346], [5.161, 4.214, 17.136]]}, "run_times": ["melt and quench of 2 cells with the learned potential PET-MAD, 64 runs (162 atoms): 2,382 to 5,534 s each on 4 vCPUs (AMD EPYC, Intel Xeon).", "r²SCAN relaxation, 125 runs (162 atoms): 84 to 815 s each on 16 vCPUs (AMD EPYC, Intel Xeon).", "HSE06 single point, 4 runs (162 atoms): 413 to 590 s each on 16 vCPUs (AMD EPYC)."]}